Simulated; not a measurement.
{"series": "on several surfaces: ZrCp(NMe₂)₃ binds at X–H and loses Cp as CpH", "what_changes": "the surface", "about": "These values are gathered from the members' own records, and the series may have further members that aren't given here. A pair of members is compared in the methods that have both. The methods disagree on it if two put it in opposite orders, each by more than any stated margin, and it's otherwise too close to tell if one is within that margin. Signs are counted likewise. A percentage is null where the mean size is within the margin. Agreement between methods doesn't show that they're right.", "quantities": [{"quantity": "the barrier from the lowest earlier minimum on the surface to the saddle, in eV", "methods_and_checks": ["Plane-wave PAW DFT on slabs in VASP 6.6.1, with no zero-point terms. A learned potential proposed the structures, r²SCAN+rVV10 converged them, and any other method is a single point on those. This sort of step missed our check against measurements. Against 4 measured apparent activation energies, of silanes with silica's OH and of water with Al–CH₃, with zero-point terms added, r²SCAN+rVV10 was off by 0.27 eV on average (31% of their mean size), and too low in 2. On the same structures the error was 0.26 eV (30%) in HSE06-D3(BJ), 0.28 eV (33%) in rev-vdW-DF2, 0.48 eV (56%) in RPBE. Of 5 differences over 0.3 eV between those cases, r²SCAN+rVV10 had the right sign in 3, and was off by 0.45 eV (55%) on average. One reference was measured in supercritical CO₂, and one is our slope through two measured rates. No barrier of a metal precursor, or on a nitride, was checked. As a rough test of energies, one molecule's ligand exchanges in r²SCAN+rVV10 released this share of a whole cycle's measured heat, which includes the film's condensation: 72% for Al₂O₃. These checks, and any counts of repeated searches, are from calculations in our DFT code, another code. On our DFT code's structures for 81 cases, VASP's barriers and energies differed from that code's by a mean 0.016 eV in r²SCAN+rVV10 (1.4% of their mean size), by 0.009 eV or less in HSE06-D3(BJ) and RPBE (under 1%), and by 0.031 eV in rev-vdW-DF2 (3%). In the 38 quickest of 64 cases that were repeated whole, r²SCAN+rVV10's values differed by a median 0.013 eV (1%). But three of those searches ended with another path or site, and had values up to fourfold, or 1.5 eV, apart. RPBE has no dispersion term, so can put a state that dispersion binds, as it does a large adsorbed molecule, far too high. The methods' agreement is therefore also counted without it. A value “on a cluster” is a hybrid's on the slab, corrected to the named method on a cluster that is cut from it, and so isn't independent of that hybrid's."], "members": [{"member": "α-cristobalite SiO₂(101) with 4.9 single silanols per nm²", "note": "Its own record lists a doubt. Its path starts with a bond already parted, so its barrier may be only a later part's.", "r²SCAN+rVV10": 0.83, "HSE06-D3(BJ)": 0.94, "rev-vdW-DF2": 0.8, "RPBE": 1.18, "ωB97M-V on a cluster": 1.03}, {"member": "β-Si₃N₄(0001) with 6.0 NH₂ and 6.0 NH per nm²", "note": "Its own record lists a doubt.", "r²SCAN+rVV10": 2.19, "HSE06-D3(BJ)": 2.18, "rev-vdW-DF2": 2.14, "RPBE": 2.75}], "agreement": {"margin": 0.03, "all methods but RPBE and ωB97M-V on a cluster": {"on_each_member's_sign": {"agree": 2, "disagree": 0}, "on_each_pair's_order": {"agree": 1, "disagree": 0}}, "all methods": {"on_each_member's_sign": {"agree": 2, "disagree": 0}, "on_each_pair's_order": {"agree": 1, "disagree": 0}}, "HSE06-D3(BJ) against r²SCAN+rVV10": {"on_each_member's_sign": {"agree": 2, "disagree": 0}, "on_each_pair's_order": {"agree": 1, "disagree": 0}, "mean_difference": 0.05, "mean_absolute_difference_as_percent_of_the_mean_size": 4.0, "mean_absolute_difference_in_changes_between_members_as_percent_of_their_mean_size": 8.8}, "rev-vdW-DF2 against r²SCAN+rVV10": {"on_each_member's_sign": {"agree": 2, "disagree": 0}, "on_each_pair's_order": {"agree": 1, "disagree": 0}, "mean_difference": -0.04, "mean_absolute_difference_as_percent_of_the_mean_size": 2.6, "mean_absolute_difference_in_changes_between_members_as_percent_of_their_mean_size": 1.5}, "RPBE against r²SCAN+rVV10": {"on_each_member's_sign": {"agree": 2, "disagree": 0}, "on_each_pair's_order": {"agree": 1, "disagree": 0}, "mean_difference": 0.455, "mean_absolute_difference_as_percent_of_the_mean_size": 30.1, "mean_absolute_difference_in_changes_between_members_as_percent_of_their_mean_size": 15.4}}}, {"quantity": "the largest rise on the whole way from the reactants to the products, any desorption included, in eV", "methods_and_checks": ["Plane-wave PAW DFT on slabs in VASP 6.6.1, with no zero-point terms. A learned potential proposed the structures, r²SCAN+rVV10 converged them, and any other method is a single point on those. This sort of step missed our check against measurements. Against 4 measured apparent activation energies, of silanes with silica's OH and of water with Al–CH₃, with zero-point terms added, r²SCAN+rVV10 was off by 0.27 eV on average (31% of their mean size), and too low in 2. On the same structures the error was 0.26 eV (30%) in HSE06-D3(BJ), 0.28 eV (33%) in rev-vdW-DF2, 0.48 eV (56%) in RPBE. Of 5 differences over 0.3 eV between those cases, r²SCAN+rVV10 had the right sign in 3, and was off by 0.45 eV (55%) on average. One reference was measured in supercritical CO₂, and one is our slope through two measured rates. No barrier of a metal precursor, or on a nitride, was checked. As a rough test of energies, one molecule's ligand exchanges in r²SCAN+rVV10 released this share of a whole cycle's measured heat, which includes the film's condensation: 72% for Al₂O₃. These checks, and any counts of repeated searches, are from calculations in our DFT code, another code. On our DFT code's structures for 81 cases, VASP's barriers and energies differed from that code's by a mean 0.016 eV in r²SCAN+rVV10 (1.4% of their mean size), by 0.009 eV or less in HSE06-D3(BJ) and RPBE (under 1%), and by 0.031 eV in rev-vdW-DF2 (3%). In the 38 quickest of 64 cases that were repeated whole, r²SCAN+rVV10's values differed by a median 0.013 eV (1%). But three of those searches ended with another path or site, and had values up to fourfold, or 1.5 eV, apart. RPBE has no dispersion term, so can put a state that dispersion binds, as it does a large adsorbed molecule, far too high. The methods' agreement is therefore also counted without it. A value “on a cluster” is a hybrid's on the slab, corrected to the named method on a cluster that is cut from it, and so isn't independent of that hybrid's."], "members": [{"member": "α-cristobalite SiO₂(101) with 4.9 single silanols per nm²", "note": "Its own record lists a doubt. Its path starts with a bond already parted, so its barrier may be only a later part's.", "r²SCAN+rVV10": 0.83, "HSE06-D3(BJ)": 0.94, "rev-vdW-DF2": 0.8, "RPBE": 1.52, "ωB97M-V on a cluster": 1.03}, {"member": "β-Si₃N₄(0001) with 6.0 NH₂ and 6.0 NH per nm²", "note": "Its own record lists a doubt.", "r²SCAN+rVV10": 2.19, "HSE06-D3(BJ)": 2.18, "rev-vdW-DF2": 2.14, "RPBE": 3.28}], "agreement": {"margin": 0.03, "all methods but RPBE and ωB97M-V on a cluster": {"on_each_member's_sign": {"agree": 2, "disagree": 0}, "on_each_pair's_order": {"agree": 1, "disagree": 0}}, "all methods": {"on_each_member's_sign": {"agree": 2, "disagree": 0}, "on_each_pair's_order": {"agree": 1, "disagree": 0}}, "HSE06-D3(BJ) against r²SCAN+rVV10": {"on_each_member's_sign": {"agree": 2, "disagree": 0}, "on_each_pair's_order": {"agree": 1, "disagree": 0}, "mean_difference": 0.05, "mean_absolute_difference_as_percent_of_the_mean_size": 4.0, "mean_absolute_difference_in_changes_between_members_as_percent_of_their_mean_size": 8.8}, "rev-vdW-DF2 against r²SCAN+rVV10": {"on_each_member's_sign": {"agree": 2, "disagree": 0}, "on_each_pair's_order": {"agree": 1, "disagree": 0}, "mean_difference": -0.04, "mean_absolute_difference_as_percent_of_the_mean_size": 2.6, "mean_absolute_difference_in_changes_between_members_as_percent_of_their_mean_size": 1.5}, "RPBE against r²SCAN+rVV10": {"on_each_member's_sign": {"agree": 2, "disagree": 0}, "on_each_pair's_order": {"agree": 1, "disagree": 0}, "mean_difference": 0.89, "mean_absolute_difference_as_percent_of_the_mean_size": 58.9, "mean_absolute_difference_in_changes_between_members_as_percent_of_their_mean_size": 29.4}}}, {"quantity": "the saddle's energy from the gas, in eV", "methods_and_checks": ["Plane-wave PAW DFT on slabs in VASP 6.6.1, with no zero-point terms. A learned potential proposed the structures, r²SCAN+rVV10 converged them, and any other method is a single point on those. This sort of step missed our check against measurements. Against 4 measured apparent activation energies, of silanes with silica's OH and of water with Al–CH₃, with zero-point terms added, r²SCAN+rVV10 was off by 0.27 eV on average (31% of their mean size), and too low in 2. On the same structures the error was 0.26 eV (30%) in HSE06-D3(BJ), 0.28 eV (33%) in rev-vdW-DF2, 0.48 eV (56%) in RPBE. Of 5 differences over 0.3 eV between those cases, r²SCAN+rVV10 had the right sign in 3, and was off by 0.45 eV (55%) on average. One reference was measured in supercritical CO₂, and one is our slope through two measured rates. No barrier of a metal precursor, or on a nitride, was checked. As a rough test of energies, one molecule's ligand exchanges in r²SCAN+rVV10 released this share of a whole cycle's measured heat, which includes the film's condensation: 72% for Al₂O₃. These checks, and any counts of repeated searches, are from calculations in our DFT code, another code. On our DFT code's structures for 81 cases, VASP's barriers and energies differed from that code's by a mean 0.016 eV in r²SCAN+rVV10 (1.4% of their mean size), by 0.009 eV or less in HSE06-D3(BJ) and RPBE (under 1%), and by 0.031 eV in rev-vdW-DF2 (3%). In the 38 quickest of 64 cases that were repeated whole, r²SCAN+rVV10's values differed by a median 0.013 eV (1%). But three of those searches ended with another path or site, and had values up to fourfold, or 1.5 eV, apart. RPBE has no dispersion term, so can put a state that dispersion binds, as it does a large adsorbed molecule, far too high. The methods' agreement is therefore also counted without it. A value “on a cluster” is a hybrid's on the slab, corrected to the named method on a cluster that is cut from it, and so isn't independent of that hybrid's."], "members": [{"member": "α-cristobalite SiO₂(101) with 4.9 single silanols per nm²", "note": "Its own record lists a doubt. Its path starts with a bond already parted, so its barrier may be only a later part's.", "r²SCAN+rVV10": -0.28, "HSE06-D3(BJ)": -0.2, "rev-vdW-DF2": -0.19, "RPBE": 1.52, "ωB97M-V on a cluster": -0.08}, {"member": "β-Si₃N₄(0001) with 6.0 NH₂ and 6.0 NH per nm²", "note": "Its own record lists a doubt.", "r²SCAN+rVV10": 1.22, "HSE06-D3(BJ)": 1.19, "rev-vdW-DF2": 1.31, "RPBE": 3.28, "ωB97M-V on a cluster": 1.45}], "agreement": {"margin": 0.03, "all methods but RPBE and ωB97M-V on a cluster": {"on_each_member's_sign": {"agree": 2, "disagree": 0}, "on_each_pair's_order": {"agree": 1, "disagree": 0}}, "all methods": {"on_each_member's_sign": {"agree": 1, "disagree": 1}, "on_each_pair's_order": {"agree": 1, "disagree": 0}}, "HSE06-D3(BJ) against r²SCAN+rVV10": {"on_each_member's_sign": {"agree": 2, "disagree": 0}, "on_each_pair's_order": {"agree": 1, "disagree": 0}, "mean_difference": 0.025, "mean_absolute_difference_as_percent_of_the_mean_size": 7.3, "mean_absolute_difference_in_changes_between_members_as_percent_of_their_mean_size": 7.3}, "rev-vdW-DF2 against r²SCAN+rVV10": {"on_each_member's_sign": {"agree": 2, "disagree": 0}, "on_each_pair's_order": {"agree": 1, "disagree": 0}, "mean_difference": 0.09, "mean_absolute_difference_as_percent_of_the_mean_size": 12.0, "mean_absolute_difference_in_changes_between_members_as_percent_of_their_mean_size": 0.0}, "RPBE against r²SCAN+rVV10": {"on_each_member's_sign": {"agree": 1, "disagree": 1}, "on_each_pair's_order": {"agree": 1, "disagree": 0}, "mean_difference": 1.93, "mean_absolute_difference_as_percent_of_the_mean_size": 257.3, "mean_absolute_difference_in_changes_between_members_as_percent_of_their_mean_size": 17.3}, "ωB97M-V on a cluster against r²SCAN+rVV10": {"on_each_member's_sign": {"agree": 2, "disagree": 0}, "on_each_pair's_order": {"agree": 1, "disagree": 0}, "mean_difference": 0.215, "mean_absolute_difference_as_percent_of_the_mean_size": 28.7, "mean_absolute_difference_in_changes_between_members_as_percent_of_their_mean_size": 2.0}}}, {"quantity": "the adsorption energy, in eV", "methods_and_checks": ["Plane-wave PAW DFT on slabs in VASP 6.6.1, with no zero-point terms. A learned potential proposed the structures, r²SCAN+rVV10 converged them, and any other method is a single point on those. This sort of step missed our check against measurements. Against 4 measured apparent activation energies, of silanes with silica's OH and of water with Al–CH₃, with zero-point terms added, r²SCAN+rVV10 was off by 0.27 eV on average (31% of their mean size), and too low in 2. On the same structures the error was 0.26 eV (30%) in HSE06-D3(BJ), 0.28 eV (33%) in rev-vdW-DF2, 0.48 eV (56%) in RPBE. Of 5 differences over 0.3 eV between those cases, r²SCAN+rVV10 had the right sign in 3, and was off by 0.45 eV (55%) on average. One reference was measured in supercritical CO₂, and one is our slope through two measured rates. No barrier of a metal precursor, or on a nitride, was checked. As a rough test of energies, one molecule's ligand exchanges in r²SCAN+rVV10 released this share of a whole cycle's measured heat, which includes the film's condensation: 72% for Al₂O₃. These checks, and any counts of repeated searches, are from calculations in our DFT code, another code. On our DFT code's structures for 81 cases, VASP's barriers and energies differed from that code's by a mean 0.016 eV in r²SCAN+rVV10 (1.4% of their mean size), by 0.009 eV or less in HSE06-D3(BJ) and RPBE (under 1%), and by 0.031 eV in rev-vdW-DF2 (3%). In the 38 quickest of 64 cases that were repeated whole, r²SCAN+rVV10's values differed by a median 0.013 eV (1%). But three of those searches ended with another path or site, and had values up to fourfold, or 1.5 eV, apart. RPBE has no dispersion term, so can put a state that dispersion binds, as it does a large adsorbed molecule, far too high. The methods' agreement is therefore also counted without it. A value “on a cluster” is a hybrid's on the slab, corrected to the named method on a cluster that is cut from it, and so isn't independent of that hybrid's."], "members": [{"member": "α-cristobalite SiO₂(101) with 4.9 single silanols per nm²", "note": "Its own record lists a doubt. Its path starts with a bond already parted, so its barrier may be only a later part's.", "r²SCAN+rVV10": -1.11, "HSE06-D3(BJ)": -1.14, "rev-vdW-DF2": -0.98, "RPBE": 0.34, "ωB97M-V on a cluster": -1.1}, {"member": "β-Si₃N₄(0001) with 6.0 NH₂ and 6.0 NH per nm²", "note": "Its own record lists a doubt.", "r²SCAN+rVV10": -0.97, "HSE06-D3(BJ)": -0.99, "rev-vdW-DF2": -0.83, "RPBE": 0.52}], "agreement": {"margin": 0.03, "all methods but RPBE and ωB97M-V on a cluster": {"on_each_member's_sign": {"agree": 2, "disagree": 0}, "on_each_pair's_order": {"agree": 1, "disagree": 0}}, "all methods": {"on_each_member's_sign": {"agree": 0, "disagree": 2}, "on_each_pair's_order": {"agree": 1, "disagree": 0}}, "HSE06-D3(BJ) against r²SCAN+rVV10": {"on_each_member's_sign": {"agree": 2, "disagree": 0}, "on_each_pair's_order": {"agree": 1, "disagree": 0}, "mean_difference": -0.025, "mean_absolute_difference_as_percent_of_the_mean_size": 2.4, "mean_absolute_difference_in_changes_between_members_as_percent_of_their_mean_size": 7.1}, "rev-vdW-DF2 against r²SCAN+rVV10": {"on_each_member's_sign": {"agree": 2, "disagree": 0}, "on_each_pair's_order": {"agree": 1, "disagree": 0}, "mean_difference": 0.135, "mean_absolute_difference_as_percent_of_the_mean_size": 13.0, "mean_absolute_difference_in_changes_between_members_as_percent_of_their_mean_size": 7.1}, "RPBE against r²SCAN+rVV10": {"on_each_member's_sign": {"agree": 0, "disagree": 2}, "on_each_pair's_order": {"agree": 1, "disagree": 0}, "mean_difference": 1.47, "mean_absolute_difference_as_percent_of_the_mean_size": 141.3, "mean_absolute_difference_in_changes_between_members_as_percent_of_their_mean_size": 28.6}}}, {"quantity": "the reaction energy, in eV", "methods_and_checks": ["Plane-wave PAW DFT on slabs in VASP 6.6.1, with no zero-point terms. A learned potential proposed the structures, r²SCAN+rVV10 converged them, and any other method is a single point on those. This sort of step missed our check against measurements. Against 4 measured apparent activation energies, of silanes with silica's OH and of water with Al–CH₃, with zero-point terms added, r²SCAN+rVV10 was off by 0.27 eV on average (31% of their mean size), and too low in 2. On the same structures the error was 0.26 eV (30%) in HSE06-D3(BJ), 0.28 eV (33%) in rev-vdW-DF2, 0.48 eV (56%) in RPBE. Of 5 differences over 0.3 eV between those cases, r²SCAN+rVV10 had the right sign in 3, and was off by 0.45 eV (55%) on average. One reference was measured in supercritical CO₂, and one is our slope through two measured rates. No barrier of a metal precursor, or on a nitride, was checked. As a rough test of energies, one molecule's ligand exchanges in r²SCAN+rVV10 released this share of a whole cycle's measured heat, which includes the film's condensation: 72% for Al₂O₃. These checks, and any counts of repeated searches, are from calculations in our DFT code, another code. On our DFT code's structures for 81 cases, VASP's barriers and energies differed from that code's by a mean 0.016 eV in r²SCAN+rVV10 (1.4% of their mean size), by 0.009 eV or less in HSE06-D3(BJ) and RPBE (under 1%), and by 0.031 eV in rev-vdW-DF2 (3%). In the 38 quickest of 64 cases that were repeated whole, r²SCAN+rVV10's values differed by a median 0.013 eV (1%). But three of those searches ended with another path or site, and had values up to fourfold, or 1.5 eV, apart. RPBE has no dispersion term, so can put a state that dispersion binds, as it does a large adsorbed molecule, far too high. The methods' agreement is therefore also counted without it. A value “on a cluster” is a hybrid's on the slab, corrected to the named method on a cluster that is cut from it, and so isn't independent of that hybrid's."], "members": [{"member": "α-cristobalite SiO₂(101) with 4.9 single silanols per nm²", "note": "Its own record lists a doubt. Its path starts with a bond already parted, so its barrier may be only a later part's.", "r²SCAN+rVV10": -0.94, "HSE06-D3(BJ)": -1.02, "rev-vdW-DF2": -0.91, "RPBE": -0.28}, {"member": "β-Si₃N₄(0001) with 6.0 NH₂ and 6.0 NH per nm²", "note": "Its own record lists a doubt.", "r²SCAN+rVV10": 0.29, "HSE06-D3(BJ)": 0.15, "rev-vdW-DF2": 0.32, "RPBE": 1.19}], "agreement": {"margin": 0.03, "all methods but RPBE": {"on_each_member's_sign": {"agree": 2, "disagree": 0}, "on_each_pair's_order": {"agree": 1, "disagree": 0}}, "all methods": {"on_each_member's_sign": {"agree": 2, "disagree": 0}, "on_each_pair's_order": {"agree": 1, "disagree": 0}}, "HSE06-D3(BJ) against r²SCAN+rVV10": {"on_each_member's_sign": {"agree": 2, "disagree": 0}, "on_each_pair's_order": {"agree": 1, "disagree": 0}, "mean_difference": -0.11, "mean_absolute_difference_as_percent_of_the_mean_size": 17.9, "mean_absolute_difference_in_changes_between_members_as_percent_of_their_mean_size": 4.9}, "rev-vdW-DF2 against r²SCAN+rVV10": {"on_each_member's_sign": {"agree": 2, "disagree": 0}, "on_each_pair's_order": {"agree": 1, "disagree": 0}, "mean_difference": 0.03, "mean_absolute_difference_as_percent_of_the_mean_size": 4.9, "mean_absolute_difference_in_changes_between_members_as_percent_of_their_mean_size": 0.0}, "RPBE against r²SCAN+rVV10": {"on_each_member's_sign": {"agree": 2, "disagree": 0}, "on_each_pair's_order": {"agree": 1, "disagree": 0}, "mean_difference": 0.78, "mean_absolute_difference_as_percent_of_the_mean_size": 126.8, "mean_absolute_difference_in_changes_between_members_as_percent_of_their_mean_size": 19.5}}}]}